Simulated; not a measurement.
{"material": "amorphous Ge₁₉Te₈₁", "family": "selector and phase-change alloys", "design": {"base": "Te", "second": "Ge", "second_percent": 19, "third": null, "third_percent": 0, "fourth": null, "fourth_percent": 0}, "nominal_atomic_percent": {"Ge": 19.0, "Te": 81.0}, "method": "One cell of this glass, which learned potentials quenched from the melt and DFT then relaxed. One cell's values scatter about the glass's. The melts were cooled under a load, which was chosen to bring six trial glasses near their measured densities. So fast a quench leaves more disorder than a real glass has, and the composition may really crystallise or unmix. VASP then calculated the cells in r²SCAN+rVV10 at one k-point, without spin. A learned potential proposes how the ions follow a strain or a field, and directions in which it slides are pinned. That can leave one cell's modulus a fifth too high. The moduli are Voigt's averages, an upper bound. Neighbours are counted within 0.4 Å of the sum of their covalent radii but not across four-membered rings, and their means are over the atoms. The mean bond length averages each kind of bond's median. The formation energy is from the elements' crystals and molecules, with no correction. The electrons' responses are plain r²SCAN's. The spectrum is of independent electrons on a finer mesh, with the empty bands raised by HSE06's shift. Tauc's line is fitted where α is 100,000 to 400,000 per cm. The index is at 1550 nm, from that spectrum alone. The index leaves out the defects' absorption, below the Tauc gap or under 0.25 eV in r²SCAN. A nearly gapless cell's index can be a fifth from the others'.", "check_against_measurements": {"summary": "Against measurements on chalcogenide films and glasses, this method's mean error, and its root-mean-square error in a change, were: density 3% low and 4% (32 cases, and 1 with no value); Young's modulus 14% low and 20% (32 cases); index 7% high and 11% (18 cases); dielectric constant κ 4% high and 24% (8 cases, and 2 with no value); Tauc gap 22% low and 29% (27 cases). Over amorphous materials of all sorts, they were 1% high and 2% for 50 bond lengths, and 1% high and 13% for 53 coordination numbers. Between like materials the Tauc gap did no better than predicting no change. There were too few cases to judge dielectric constant κ. No formation energy or thermal conductivity was compared.", "properties": {"density": {"bar": "met", "least_change_taken_as_resolved": "10%"}, "Young's modulus": {"bar": "missed, with an error in a change of 20%, against a bar of 13% and 44% for predicting no change", "least_change_taken_as_resolved": "22%"}, "refractive index": {"bar": "missed, with an error in a change of 11%, against a bar of 3.5% and 22% for predicting no change", "least_change_taken_as_resolved": "13%"}, "mean bond length": {"bar": "missed, with an error in a change of 2.7% among films, against a bar of 2% and 22% for predicting no change", "least_change_taken_as_resolved": "4%"}, "mean coordination number": {"bar": "missed, with an error in a change of 13% (15% among films), against a bar of 10% and 69% for predicting no change", "least_change_taken_as_resolved": "17%"}}, "failed": {"Tauc gap, between like materials": "an error in a change of 29%, against a bar of 9% and 24% for predicting no change"}}, "atoms_in_the_cell": {"Ge": 19, "Te": 81}, "density_g_per_cm3": 5.548, "youngs_modulus_gpa": 17.241, "mean_coordination": 2.56, "mean_bond_length_angstrom": 2.746, "formation_energy_ev_per_atom": 0.096, "refractive_index": 4.77, "tauc_gap_ev": 0.486, "bulk_modulus_gpa": 16.876, "shear_modulus_gpa": 6.483, "hse06_gap_between_levels_at_gamma_ev": 0.289, "failures": ["It gave no response to a field. Its gap in r²SCAN is under 0.25 eV, which is too narrow for a finite field."], "structure_from_the_learned_potential": {"cubic_cell_side_angstrom": 15.113, "positions_angstrom": {"Ge": [[11.982, 1.577, 2.8], [14.029, 12.83, 11.605], [0.14, 6.143, 1.56], [11.452, 7.232, 6.206], [13.587, 9.637, 9.882], [3.457, 7.196, 11.798], [5.805, 13.996, 9.371], [1.891, 0.813, 8.232], [2.927, 14.718, 12.166], [9.085, 8.227, 13.254], [7.1, 5.554, 14.33], [3.875, 7.879, 3.929], [10.164, 4.325, 4.443], [10.131, 12.228, 3.471], [11.943, 3.26, 7.283], [9.913, 0.426, 5.764], [13.469, 5.868, 9.338], [6.78, 13.677, 12.843], [12.19, 14.877, 8.978]], "Te": [[5.469, 8.228, 6.164], [5.913, 15.008, 6.987], [12.458, 0.765, 5.255], [14.233, 11.623, 4.645], [10.904, 5.529, 8.46], [8.543, 11.703, 1.032], [11.607, 13.691, 11.363], [0.19, 14.069, 6.997], [5.599, 5.471, 6.539], [5.048, 2.174, 14.474], [7.879, 11.47, 11.99], [3.834, 8.962, 8.634], [9.736, 14.124, 7.926], [2.335, 9.249, 14.728], [6.741, 4.825, 1.713], [13.081, 11.044, 2.176], [3.471, 6.432, 14.386], [0.093, 8.304, 11.762], [5.832, 4.279, 12.432], [0.836, 14.903, 4.279], [13.954, 8.068, 7.755], [3.4, 2.255, 2.348], [1.062, 4.863, 3.738], [0.064, 1.739, 10.068], [11.145, 10.624, 10.761], [12.639, 4.843, 4.988], [10.048, 7.929, 10.475], [11.504, 1.759, 13.886], [9.045, 2.846, 6.321], [3.119, 12.583, 6.53], [1.513, 7.221, 5.214], [6.836, 0.49, 11.095], [8.875, 6.529, 4.896], [5.004, 13.948, 3.251], [9.65, 5.728, 13.99], [6.068, 1.426, 2.807], [3.091, 13.828, 9.675], [14.684, 3.764, 7.974], [6.411, 8.143, 14.126], [10.547, 9.678, 0.024], [8.532, 14.477, 3.86], [1.441, 5.983, 10.652], [9.898, 7.981, 2.555], [8.377, 10.454, 4.906], [1.879, 10.108, 7.13], [8.747, 2.062, 13.775], [11.295, 14.537, 1.496], [2.868, 2.133, 12.824], [5.911, 11.789, 6.339], [3.917, 5.053, 2.653], [12.839, 6.808, 12.324], [3.789, 3.156, 9.416], [1.052, 5.062, 14.481], [8.302, 14.513, 14.798], [2.596, 1.738, 5.158], [10.707, 1.89, 9.746], [12.866, 7.817, 14.953], [11.943, 12.302, 6.113], [1.295, 8.607, 2.114], [2.949, 9.738, 11.418], [5.898, 6.864, 10.92], [9.916, 3.095, 2.196], [12.496, 8.297, 3.462], [8.069, 8.417, 8.595], [3.251, 10.441, 3.495], [13.87, 10.89, 13.358], [12.167, 3.254, 11.644], [14.228, 2.378, 1.771], [6.739, 11.553, 9.302], [0.297, 14.843, 12.577], [15.009, 11.811, 9.439], [4.315, 13.114, 13.689], [5.856, 10.904, 2.048], [10.152, 10.035, 6.974], [2.985, 4.953, 7.34], [1.059, 11.824, 14.605], [13.034, 4.863, 0.946], [6.447, 8.154, 1.874], [6.147, 2.481, 8.151], [13.879, 13.621, 1.017], [2.638, 14.036, 1.922]]}}, "structure_relaxed_by_dft": {"cubic_cell_side_angstrom": 15.193, "positions_angstrom": {"Ge": [[11.975, 1.614, 2.88], [14.159, 12.838, 11.658], [0.263, 6.028, 1.584], [11.579, 7.243, 6.191], [13.808, 9.571, 9.906], [3.405, 7.279, 11.838], [5.884, 14.091, 9.424], [2.018, 0.883, 8.308], [2.927, 14.625, 12.319], [9.215, 8.31, 13.352], [7.128, 5.646, 14.346], [3.882, 7.966, 4.067], [10.175, 4.374, 4.494], [10.24, 12.585, 3.212], [11.915, 3.244, 7.354], [9.836, 0.519, 5.892], [13.53, 5.723, 9.452], [6.86, 13.507, 12.973], [12.261, 14.914, 8.951]], "Te": [[5.477, 8.371, 6.289], [5.941, 0.326, 7.227], [12.404, 0.848, 5.394], [14.175, 11.601, 4.737], [10.943, 5.609, 8.475], [8.589, 11.825, 1.046], [11.704, 13.576, 11.277], [0.313, 14.242, 7.142], [5.648, 5.565, 6.392], [5.146, 1.859, 14.7], [7.803, 11.317, 11.977], [3.787, 9.2, 8.735], [9.718, 14.263, 8.039], [2.268, 9.289, 14.767], [6.928, 4.929, 1.652], [13.083, 11.09, 2.257], [3.494, 6.538, 14.422], [0.005, 8.334, 11.98], [5.862, 4.392, 12.398], [0.907, 14.999, 4.033], [14.139, 7.928, 7.863], [3.623, 2.32, 1.935], [1.187, 4.812, 3.783], [0.069, 1.782, 10.067], [11.37, 10.478, 10.635], [12.679, 4.878, 5.008], [10.04, 7.82, 10.567], [11.651, 1.8, 13.855], [8.959, 2.945, 6.367], [2.421, 12.608, 6.164], [1.447, 7.318, 5.173], [6.948, 0.324, 11.324], [8.933, 6.614, 4.985], [4.887, 14.13, 3.505], [9.693, 5.786, 14.095], [6.255, 1.32, 2.904], [3.171, 13.941, 9.783], [14.688, 3.699, 7.956], [6.537, 8.295, 14.097], [10.581, 9.732, 0.067], [8.435, 14.595, 4.004], [1.34, 6.13, 10.703], [9.821, 8.111, 2.631], [8.363, 10.57, 4.917], [1.701, 10.063, 7.153], [8.924, 2.096, 13.945], [11.358, 14.685, 1.452], [3.182, 2.0, 12.772], [6.15, 11.824, 6.226], [4.214, 5.002, 2.571], [12.857, 6.808, 12.499], [3.697, 3.395, 9.497], [1.139, 5.032, 14.557], [8.481, 14.456, 14.841], [2.408, 1.846, 4.966], [10.826, 1.868, 9.785], [12.808, 7.734, 15.17], [11.954, 12.447, 6.235], [1.279, 8.473, 2.064], [3.002, 9.846, 11.542], [5.824, 6.754, 10.911], [9.892, 3.125, 2.228], [12.483, 8.313, 3.35], [8.082, 8.454, 8.756], [3.266, 10.522, 3.607], [13.939, 11.023, 13.542], [12.263, 3.377, 11.63], [14.294, 2.309, 1.886], [6.869, 11.658, 9.1], [0.316, 14.889, 12.606], [0.013, 11.764, 9.514], [4.336, 13.025, 13.844], [5.75, 11.05, 2.146], [10.183, 10.282, 6.979], [3.117, 4.906, 7.16], [1.026, 11.952, 14.865], [13.212, 4.753, 0.894], [6.47, 8.377, 1.741], [6.226, 2.641, 8.74], [13.999, 13.685, 1.129], [2.678, 14.164, 1.829]]}}, "run_times": ["melt and quench on a learned NEP in LAMMPS, and an anneal on PET-MAD-S 1.6, 6 runs (100 atoms): 616 to 664 s each on 4 vCPUs (Intel Xeon).", "r²SCAN+rVV10 relaxation in VASP, 6 runs (100 atoms): 676 to 3,062 s each on 16 vCPUs (AMD EPYC, Intel Xeon).", "r²SCAN response to a field in VASP, with no result, 3 runs: 84 to 164 s each on 16 vCPUs (AMD EPYC, Intel Xeon).", "r²SCAN+rVV10 elastic constants in VASP, 6 runs (100 atoms): 1,076 to 1,647 s each on 16 vCPUs (AMD EPYC, Intel Xeon).", "HSE06 levels in VASP, 4 runs (100 atoms): 221 to 251 s each on 16 vCPUs (Intel Xeon).", "r²SCAN optical spectrum in VASP, 4 runs (100 atoms): 482 to 752 s each on 16 vCPUs (AMD EPYC, Intel Xeon).", "r²SCAN response to a field in VASP (100 atoms): 3,636 s on 16 vCPUs (AMD EPYC).", "r²SCAN+rVV10 force constants in VASP (100 atoms): 693 s on 16 vCPUs (Intel Xeon)."]}